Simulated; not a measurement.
{"formula": "Ba12In3O4", "space_group": "Im-3", "property": "phonon-limited electrical resistivity", "method": {"name": "An attempt at harmonic phonons and their coupling to the electrons by linear response in r²SCAN, without spin–orbit coupling", "program": "dft", "known_error": "In our tests, several metals that have been made had an imaginary phonon in PBEsol, and of the 48 that didn't, three had one in r²SCAN."}, "notes": ["The second relaxation and the linear response have no dispersion forces."], "structure": {"cell": {"a": 10.962}, "sites": [["Ba", "24g", 0, 0.2431, 0.2658], ["In", "6b", 0, 0.5, 0.5], ["O", "8c", 0.25, 0.25, 0.25]], "relaxed_in": "r²SCAN+rVV10", "starting_structure": "a calculated one from the Alexandria database"}, "values": {"resistivity_300K_microohm_cm": null}, "ground_state": {"method": "r²SCAN+rVV10", "program": "dft", "energy_above_hull_meV_per_atom": 20, "magnetic_order": "none"}, "notes_on_the_results": {"notes": ["No value is given. In r²SCAN it has an imaginary harmonic phonon, of 2.9i meV at q = (1, 0, 0) in the reciprocal axes of the cell that is given. The crystal may distort, or be held by its atoms' own motion, or the functional may be wrong. A mode this small can also come from too few k-points. Over the three modes of that frequency, Ba has 97% of the atoms' mean square displacement. Of the mean square motion between Ba and its nearest neighbours (O), nearly all is across the bonds. For the linear response, the crystal was first relaxed again in r²SCAN, where its volume is 2.0% larger."]}, "run_times": {"this_property": ["r²SCAN single point (19 atoms, 3×3×3 k-mesh): 7 s on 4 vCPUs (AMD EPYC 9R45).", "r²SCAN relaxation, 2 runs (19 atoms): 25 s (4×4×4 k-mesh, 4 steps) and 25 s (6×6×6 k-mesh, 2 steps) on 4 vCPUs.", "r²SCAN DFPT electron–phonon coupling with its ground state, Boltzmann resistivity and Eliashberg equations, stopped early after an imaginary phonon (19 atoms, 54 k-points, 2-point q-mesh): 3.9 min on 60 vCPUs (Intel Xeon).", "Together these used 4.0 vCPU-hours."]}}